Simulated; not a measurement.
{"formula": "K3ZnH5", "space_group": "I4/mcm", "property": "infrared spectrum", "method": {"name": "r²SCAN, from the harmonic vibrations at Γ and the Born charges", "program": "dft", "known_error": "In our tests of r²SCAN on 200 measured infrared and Raman lines of 41 crystals, half of the frequencies were within 1.6% and nine in ten within 7%, soft ones worst, but no intensity was compared with a measurement."}, "notes": ["By symmetry, the optical modes are 3A1g + 2B1g + 4B2g + 6Eg, seen in Raman spectra alone; 5A2u + 8Eu, seen in infrared spectra alone; and 2A1u + 3A2g + 3B1u + B2u, seen in neither.", "Only a few kinds of bond are examined in naming a mode's motion, so it may also stretch others.", "The lines are at their harmonic, transverse frequencies. Stability away from Γ wasn't calculated. Intensities are areas, averaged over directions and for a mole of the formula as it's written. A relative one has the largest as 100, and is null where symmetry forbids the line. Brackets give the direction of the field that is absorbed. Only the main shares of the kinetic energy are given.", "The remaining notes are on the crystal's structure and ground state.", "The gap in r²SCAN is typically 20 to 30% too narrow, by our tests."], "structure": {"cell": {"a": 7.462, "c": 11.124}, "sites": [["K", "4a", 0, 0, 0.25], ["K", "8h", 0.179, 0.679, 0], ["Zn", "4b", 0, 0.5, 0.25], ["H", "4c", 0, 0, 0], ["H", "16l", 0.125, 0.625, 0.3379]], "relaxed_in": "r²SCAN", "starting_structure": "a measured one, of the deuterated compound, from the Crystallography Open Database"}, "values": {"infrared_active_lines": 13, "strongest_line_cm-1": 603, "its_intensity_km_per_mol": 4150, "total_intensity_km_per_mol": 9762, "highest_polar_longitudinal_frequency_cm-1": 1558, "lines": [{"frequency_cm-1": 48, "symmetry": "Eg", "relative_intensity": null, "raman_active": true, "kinetic_energy": "K 79%, Zn 19%"}, {"frequency_cm-1": 76, "symmetry": "Eu (⊥ c)", "relative_intensity": 2, "raman_active": false, "kinetic_energy": "K 88%"}, {"frequency_cm-1": 82, "symmetry": "Eg", "relative_intensity": null, "raman_active": true, "kinetic_energy": "K 50%, Zn 48%"}, {"frequency_cm-1": 97, "symmetry": "A2g", "relative_intensity": null, "raman_active": false, "kinetic_energy": "K 100%"}, {"frequency_cm-1": 102, "symmetry": "B1g", "relative_intensity": null, "raman_active": true, "kinetic_energy": "K 100%"}, {"frequency_cm-1": 102, "symmetry": "B2g", "relative_intensity": null, "raman_active": true, "kinetic_energy": "Zn 74%, K 23%", "motion": "shifts ZnH₄ groups"}, {"frequency_cm-1": 104, "symmetry": "B1u", "relative_intensity": null, "raman_active": false, "kinetic_energy": "K 100%"}, {"frequency_cm-1": 112, "symmetry": "Eu (⊥ c)", "relative_intensity": 2, "raman_active": false, "kinetic_energy": "K 54%, Zn 44%"}, {"frequency_cm-1": 112, "symmetry": "A1g", "relative_intensity": null, "raman_active": true, "kinetic_energy": "K 100%"}, {"frequency_cm-1": 116, "symmetry": "A2u (∥ c)", "relative_intensity": 0, "raman_active": false, "kinetic_energy": "K 59%, Zn 39%"}, {"frequency_cm-1": 128, "symmetry": "Eg", "relative_intensity": null, "raman_active": true, "kinetic_energy": "K 70%, Zn 28%"}, {"frequency_cm-1": 137, "symmetry": "Eu (⊥ c)", "relative_intensity": 2, "raman_active": false, "kinetic_energy": "K 94%"}, {"frequency_cm-1": 144, "symmetry": "A2u (∥ c)", "relative_intensity": 2, "raman_active": false, "kinetic_energy": "K 78%, Zn 21%"}, {"frequency_cm-1": 151, "symmetry": "A2g", "relative_intensity": null, "raman_active": false, "kinetic_energy": "K 97%"}, {"frequency_cm-1": 157, "symmetry": "B2g", "relative_intensity": null, "raman_active": true, "kinetic_energy": "K 77%, Zn 22%"}, {"frequency_cm-1": 273, "symmetry": "Eu (⊥ c)", "relative_intensity": 0, "raman_active": false, "kinetic_energy": "H 99%", "motion": "turns ZnH₄ groups"}, {"frequency_cm-1": 291, "symmetry": "B2u", "relative_intensity": null, "raman_active": false, "kinetic_energy": "H 100%", "motion": "turns ZnH₄ groups"}, {"frequency_cm-1": 320, "symmetry": "A2g", "relative_intensity": null, "raman_active": false, "kinetic_energy": "H 97%", "motion": "turns ZnH₄ groups"}, {"frequency_cm-1": 339, "symmetry": "Eg", "relative_intensity": null, "raman_active": true, "kinetic_energy": "H 99%", "motion": "turns ZnH₄ groups"}, {"frequency_cm-1": 575, "symmetry": "A2u (∥ c)", "relative_intensity": 53, "raman_active": false, "kinetic_energy": "H 97%"}, {"frequency_cm-1": 603, "symmetry": "Eu (⊥ c)", "relative_intensity": 100, "raman_active": false, "kinetic_energy": "H 97%", "motion": "bends ZnH₄ groups"}, {"frequency_cm-1": 626, "symmetry": "A1u", "relative_intensity": null, "raman_active": false, "kinetic_energy": "H 100%"}, {"frequency_cm-1": 637, "symmetry": "A2u (∥ c)", "relative_intensity": 1, "raman_active": false, "kinetic_energy": "H 98%", "motion": "bends ZnH₄ groups"}, {"frequency_cm-1": 670, "symmetry": "Eu (⊥ c)", "relative_intensity": 0, "raman_active": false, "kinetic_energy": "H 99%"}, {"frequency_cm-1": 673, "symmetry": "B2g", "relative_intensity": null, "raman_active": true, "kinetic_energy": "H 97%", "motion": "bends ZnH₄ groups"}, {"frequency_cm-1": 674, "symmetry": "Eg", "relative_intensity": null, "raman_active": true, "kinetic_energy": "H 97%", "motion": "bends ZnH₄ groups"}, {"frequency_cm-1": 703, "symmetry": "B1g", "relative_intensity": null, "raman_active": true, "kinetic_energy": "H 100%", "motion": "bends ZnH₄ groups"}, {"frequency_cm-1": 708, "symmetry": "B1u", "relative_intensity": null, "raman_active": false, "kinetic_energy": "H 100%", "motion": "bends ZnH₄ groups"}, {"frequency_cm-1": 710, "symmetry": "Eu (⊥ c)", "relative_intensity": 0, "raman_active": false, "kinetic_energy": "H 100%"}, {"frequency_cm-1": 757, "symmetry": "A1u", "relative_intensity": null, "raman_active": false, "kinetic_energy": "H 100%", "motion": "bends ZnH₄ groups"}, {"frequency_cm-1": 758, "symmetry": "A1g", "relative_intensity": null, "raman_active": true, "kinetic_energy": "H 100%", "motion": "bends ZnH₄ groups"}, {"frequency_cm-1": 1498, "symmetry": "Eg", "relative_intensity": null, "raman_active": true, "kinetic_energy": "H 99%", "motion": "stretches Zn–H antisymmetrically"}, {"frequency_cm-1": 1499, "symmetry": "Eu (⊥ c)", "relative_intensity": 46, "raman_active": false, "kinetic_energy": "H 99%", "motion": "stretches Zn–H antisymmetrically"}, {"frequency_cm-1": 1512, "symmetry": "A2u (∥ c)", "relative_intensity": 26, "raman_active": false, "kinetic_energy": "H 99%", "motion": "stretches Zn–H antisymmetrically"}, {"frequency_cm-1": 1519, "symmetry": "B2g", "relative_intensity": null, "raman_active": true, "kinetic_energy": "H 99%", "motion": "stretches Zn–H antisymmetrically"}, {"frequency_cm-1": 1574, "symmetry": "A1g", "relative_intensity": null, "raman_active": true, "kinetic_energy": "H 100%", "motion": "stretches Zn–H symmetrically"}, {"frequency_cm-1": 1579, "symmetry": "B1u", "relative_intensity": null, "raman_active": false, "kinetic_energy": "H 100%", "motion": "stretches Zn–H symmetrically"}]}, "ground_state": {"method": "r²SCAN", "program": "dft", "energy_above_hull_meV_per_atom": 0, "magnetic_order": "none"}, "notes_on_the_results": {"notes": ["The Born charges, as means over directions and each element's atoms, are 1.03 for K, 0.80 for Zn and −0.78 for H."]}, "run_times": {"this_property": ["r²SCAN DFPT Γ-point phonons, permittivity and Born charges with their ground state (18 atoms, 3×3×3 k-mesh, further k-points of its own for the field's response): 18 s on 16 vCPUs (AMD EPYC)."]}}